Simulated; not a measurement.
{"formula": "La2Pt3ZnSi4", "space_group": "P-4m2", "property": "relaxed structure and formation energy", "method": {"name": "r²SCAN", "program": "dft", "known_error": "On alloys and other crystals with few anions or none in our tests, it missed measured formation enthalpies by 0.05 eV per atom and volumes by 1.5% on average. Its competing phases and elements may have used one too. Put on one zero, their energies agreed within 0.13 meV per atom in nine of ten, but about one magnetic run in fifty ended in another state."}, "notes": ["A learned potential took the relaxation's first steps, and DFT finished it. No distortion of lower symmetry was looked for, except any that an order of spins or orbitals brings, so the crystal may be unstable against one.", "The values with spin–orbit coupling rest on a further run, with no atom moved. All the others leave it out.", "The hull is built from a list of measured and predicted phases of these elements, in the same method. Most of those were relaxed by a learned potential and then loosely by DFT, which in a few left the potential's cell as it was.", "In our tests the cohesive energies of 22 transition metals missed by 0.4 eV per atom on average, and a compound carries its elements' errors in proportion.", "The states at the Fermi level are averaged over about 0.1 eV.", "A label such as Pt1 counts that element's sites, in the structure's order.", "The formation energy is relative to double hcp La, fcc Pt, hcp Zn and diamond Si.", "Our list of phases has no other structure of this formula, so none was compared."], "structure": {"cell": {"a": 4.271, "c": 10.035}, "sites": [["La", "2g", 0, 0.5, 0.2533], ["Pt", "1a", 0, 0, 0], ["Pt", "2g", 0, 0.5, 0.6182], ["Zn", "1b", 0.5, 0.5, 0], ["Si", "1c", 0.5, 0.5, 0.5], ["Si", "1d", 0, 0, 0.5], ["Si", "2g", 0, 0.5, 0.8643]], "relaxed_in": "r²SCAN", "before_relaxation": {"source": "a calculated one from the Alexandria database", "space_group": "P-4m2", "cell": {"a": 4.298, "c": 10.019}, "sites": [["La", "2g", 0, 0.5, 0.2519], ["Pt", "1a", 0, 0, 0], ["Pt", "2g", 0, 0.5, 0.6181], ["Zn", "1b", 0.5, 0.5, 0], ["Si", "1c", 0.5, 0.5, 0.5], ["Si", "1d", 0, 0, 0.5], ["Si", "2g", 0, 0.5, 0.864]]}}, "values": {"formation_energy_eV_per_atom": -1.071, "energy_above_hull_meV_per_atom": 0, "cohesive_energy_eV_per_atom": 5.58, "band_gap_eV": 0.0, "states_at_fermi_level_per_eV_per_atom": 0.34, "unenhanced_sommerfeld_coefficient_mJ_per_K2_per_mol_of_atoms": 0.8, "density_g_per_cm3": 9.44, "volume_Å3_per_atom": 18.31, "magnetic_order": "none", "formation_energy_with_spin_orbit_eV_per_atom": -1.066, "band_gap_with_spin_orbit_eV": 0.0, "states_at_fermi_level_with_spin_orbit_per_eV_per_atom": 0.35, "dimensions_of_bonding": 3, "is_polar": false, "nearest_neighbours_Å": {"Pt–Si": 2.44, "Zn–Si": 2.53, "La–Si": 3.24}, "neighbours": {"La": "8 Si (4 at 3.24 and 4 at 3.27 Å), 6 Pt (4 at 3.28 and 2 at 3.32 Å) and 2 Zn at 3.32 Å [1 more Si at 3.90 Å]", "Pt1": "4 Si at 2.53 Å, 4 Zn at 3.02 Å and 4 La at 3.32 Å", "Pt2": "5 Si (4 at 2.44 and 1 at 2.47 Å) and 4 La at 3.28 Å", "Zn": "4 Si at 2.53 Å, 4 Pt at 3.02 Å and 4 La at 3.32 Å", "Si1 and Si2": "4 Pt at 2.44 Å, 4 Si at 3.02 Å and 4 La at 3.27 Å", "Si3": "3 Pt (1 at 2.47 and 2 at 2.53 Å), 2 Zn at 2.53 Å and 4 La at 3.24 Å"}, "shortest_distances_of_other_pairs_Å": {"Pt–Pt": 3.84}, "lowest_mixture_of_other_formulas": [{"formula": "LaPt2Si2", "space_group": "P4/nmm", "share_of_atoms": 0.462, "formation_energy_eV_per_atom": -1.189, "structure_is_from": "the Materials Project"}, {"formula": "LaPtSi2", "space_group": "Cmcm", "share_of_atoms": 0.277, "formation_energy_eV_per_atom": -1.101, "structure_is_from": "the Materials Project"}, {"formula": "La2Pt3Si5", "space_group": "Ibam", "share_of_atoms": 0.154, "formation_energy_eV_per_atom": -1.063, "structure_is_by_analogy": true}, {"formula": "LaZn13", "space_group": "Fm-3c", "share_of_atoms": 0.108, "formation_energy_eV_per_atom": -0.249, "structure_is_from": "the Materials Project"}], "energy_above_that_mixture_meV_per_atom": -27}, "notes_on_the_results": {"notes": ["The relaxed crystal is itself among the listed phases, one from Alexandria.", "No lower state came from starting with parallel or opposed spins."]}, "run_times": {"relaxation_and_ground_state": ["The learned potential PET-MAD, first guess at the structure, which DFT may not use (10 atoms): 9 s on 4 vCPUs (Intel Xeon).", "r²SCAN single point, 8 runs (10 atoms): from 17 s (192 k-points, light settings) to 33 s (192 k-points, spin-polarised, light settings) on 4 vCPUs (AMD EPYC), summing to 3.2 min.", "r²SCAN single point, 4 runs (20 atoms, spin-polarised, light settings): from 18 s (98 k-points) to 31 s (96 k-points) on 16 vCPUs (AMD EPYC), summing to 1.7 min.", "r²SCAN relaxation (10 atoms, 196 k-points, 4 steps): 31 s on 4 vCPUs (AMD EPYC).", "r²SCAN single point with band energies (10 atoms, 256 k-points, bands at 126 k-points): 12 s on 16 vCPUs (AMD EPYC).", "r²SCAN single point with density of states (10 atoms, 147 k-points, 1,176-point k-mesh for the density of states): 39 s on 4 vCPUs (AMD EPYC).", "r²SCAN+SOC single point with density of states (10 atoms, 147 k-points, 1,176-point k-mesh for the density of states): 39 s on 16 vCPUs (AMD EPYC).", "Together these used 58 vCPU-minutes."]}}